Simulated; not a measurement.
{"formula": "In2AsP", "space_group": "P-4m2", "property": "point defect", "of": {"defect": "As vacancy"}, "method": {"name": "DD-RSH-CAM supercell at one k-point, with the atoms held where r²SCAN+rVV10 left them after a search in PBEsol, and corrected for its size", "program": "VASP 6.6.1, with our DFT code for the band gap and the permittivities, and pydefect 0.10.1 for the correction", "known_error": "Seven anion vacancies' levels were 0.2 eV from measured ones on average."}, "notes": ["Charges from +3 to −3 were calculated, in a supercell of 48 atoms whose images lie 11.2 Å apart. There, at one mean-value k-point, away from Γ, VASP relaxed 19 defect structures with PBEsol, and then, with r²SCAN+rVV10, the best at each charge that the defect held. A relaxation stops, often at its first step in the second functional, once it is predicted to gain under 4 meV more in the first or 8 meV in the second, and that gain is counted. One that runs out of steps may have up to 50 meV left. The size correction (after Kumagai and Oba) uses a static permittivity of 13.9 to 14.0 by axis."], "caution": "Some of these results are doubtful; see the notes after them.", "values": {"host_band_gap_eV": 0.93, "stable_charges": [3, 1, -1], "transition_levels": [{"charges": "+3/+1", "above_valence_band_eV": 0.03, "below_conduction_band_eV": 0.89}, {"charges": "+1/-1", "above_valence_band_eV": 0.79, "below_conduction_band_eV": 0.14}]}, "structure": {"cell": {"a": 4.231, "c": 5.98}, "sites": [["In", "2g", 0, 0.5, 0.2578], ["As", "1a", 0, 0, 0], ["P", "1c", 0.5, 0.5, 0.5]], "relaxed_in": "r²SCAN+rVV10", "starting_structure": "a calculated one from the Materials Project"}, "ground_state": {"method": "r²SCAN+rVV10", "program": "our DFT code", "energy_above_hull_meV_per_atom": 5, "magnetic_order": "none"}, "notes_on_the_results": {"notes": ["VASP then ran DD-RSH-CAM on five of the defect's structures and on the perfect cell, with the atoms held. Those are the states that were stable in r²SCAN or might become so, and the hybrid hasn't tested any other charge. The valence-band top is the perfect cell's highest level, moved by r²SCAN's step from its k-point to the true top, and the gap of 0.9 eV is DD-RSH-CAM's by our DFT code. DD-RSH-CAM's share of exact exchange falls from 100% at short range to 9% at long range, which is the inverse of the crystal's electronic permittivity, and is half way between at 0.4 Å.", "As the Fermi level rises through the gap, the defect's charge goes from +3 to +1, then −1. (+3/+1) lies 0.03 eV above the valence-band top and 0.89 eV below the conduction-band bottom. It takes more than one electron at once (negative U), and there the charge +2 lies 0.18 eV higher. (+1/−1) lies 0.79 eV above the valence-band top and 0.14 eV below the conduction-band bottom. It takes more than one electron at once (negative U), and there the charge 0 lies 0.11 eV higher.", "Counting from the valence-band top, the study from r²SCAN+rVV10's energies, in HSE06's gap of 0.9 eV, has (+1/−1) at 0.62 eV. That puts (+1/−1) 0.26 eV below HSE06's conduction-band bottom.", "At a charge of +3, its 4 nearest In (at first 2.62 Å away) move about 0.45 Å outwards. At a charge of +1, its 4 nearest In (at first 2.62 Å away) move by up to 0.3 Å outwards and 0.4 Å inwards. At a charge of −1, its 4 nearest In (at first 2.62 Å away) move about 0.35 Å inwards.", "That near the valence-band top, and at so high a charge, (+3/+1) may not lie in the gap at all, given the error of the correction for the cell's size.", "Another form of this crystal is 3 meV per atom lower, so this one may be unstable to a distortion that this supercell can't hold.", "The remaining notes are on the crystal's structure and ground state.", "At its size, the gap in r²SCAN+rVV10 is typically 20 to 40% too narrow, by our tests, and can be under half the real one."]}, "run_times": {"this_property": ["Our DFT code, r²SCAN DFPT permittivity and Born charges with their ground state (4 atoms, 392 k-points, further k-points of its own for the field's response): 71 s on 4 vCPUs (AMD EPYC).", "Our DFT code, RPA@r²SCAN dielectric matrix at one q-point with its ground state (4 atoms, 4 k-points, 961 empty bands, 150 eV screening cutoff): 8 s on 16 vCPUs (AMD EPYC).", "Our DFT code, DD-RSH-CAM single point (4 atoms, 245 k-points): 38 s on 16 vCPUs (AMD EPYC).", "Our DFT code, r²SCAN single point, 2 runs (4 atoms): 4 s (96 k-points) and 6 s (392 k-points) on 4 vCPUs (AMD EPYC).", "Our DFT code, r²SCAN single point with band energies, 3 runs (4 atoms): from 6 s (216 k-points, bands at 3 k-points) to 10 s (216 k-points, bands at 123 k-points) on 4 vCPUs (AMD EPYC), summing to 22 s.", "Our DFT code, HSE06 single point (4 atoms, 245 k-points): 21 s on 16 vCPUs (AMD EPYC).", "Our DFT code, r²SCAN DFPT Γ-point phonons, permittivity and Born charges with their ground state (4 atoms, 392 k-points, further k-points of its own for the field's response): 32 s on 16 vCPUs (AMD EPYC).", "pydefect, finite-size charge corrections, 26 runs: 1 to 3 s each on 4 vCPUs (AMD EPYC), summing to 49 s.", "Its runs, timed or not, include those on the perfect crystal, and the semilocal search for the defect's structures."]}}